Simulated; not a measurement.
{"formula": "In4Ti3Br12", "space_group": "Cm", "property": "band gap", "method": {"name": "HSE06, without phonons or spin–orbit coupling", "program": "dft", "known_error": "In our tests on 44 magnetic insulators of 3d metals, HSE06 missed the measured gap, mostly an edge of absorption, by 0.7 eV on average, and was usually too wide."}, "notes": ["Whether the gap is direct is judged in the zone of the magnetic cell, which is twice as large as the crystal's primitive cell and folds its bands.", "HSE06 can hold up moments and open a false gap in a compound that is really a metal, as many with one d electron or a mixed valence are.", "HSE06 with spin–orbit coupling isn't set up here for magnets.", "Spin–orbit coupling, which is left out, may change this gap.", "The remaining notes are on the crystal's structure and ground state.", "r²SCAN+U+rVV10 can choose the wrong magnetic order, or give one to a crystal that really has none.", "With a U, an order of the d orbitals can distort a crystal far more than it really does."], "caution": "The crystal's structure or ground state is in some doubt; see the notes after the results.", "values": {"band_gap_eV": 1.72, "gap_type": "indirect", "least_direct_gap_eV": 1.78, "band_gap_with_spin_orbit_eV": null, "sizes_of_the_largest_moments_within_atomic_spheres_μB": {"Ti": 1.34}}, "structure": {"cell": {"a": 12.755, "b": 7.373, "c": 13.015, "beta": 107.67}, "sites": [["In", "2a", 0, 0, 0], ["In", "2a", 0.1678, 0, 0.592], ["In", "2a", 0.3661, 0, 0.2168], ["In", "2a", 0.5978, 0, 0.8242], ["Ti", "2a", 0.6683, 0, 0.1543], ["Ti", "2a", 0.7545, 0, 0.4025], ["Ti", "2a", 0.8483, 0, 0.6638], ["Br", "2a", 0.0516, 0, 0.7786], ["Br", "2a", 0.4691, 0, 0.0314], ["Br", "2a", 0.6409, 0, 0.5419], ["Br", "2a", 0.8754, 0, 0.2713], ["Br", "4b", 0.128, 0.2511, 0.2809], ["Br", "4b", 0.2121, 0.2516, 0.0292], ["Br", "4b", 0.3056, 0.252, 0.7807], ["Br", "4b", 0.3851, 0.2557, 0.5334]], "relaxed_in": "r²SCAN+U+rVV10 (U = 1.4 eV on Ti)", "starting_structure": "a calculated one from the Materials Cloud three-dimensional crystals database, as copied in the data set Massive Atomic Diversity"}, "ground_state": {"method": "r²SCAN+U+rVV10", "program": "dft", "energy_above_hull_meV_per_atom": 3, "band_gap_eV": 1.15, "magnetic_order": "antiferromagnetic", "kind_of_order_is_decided_in_this_method": false}, "notes_on_the_results": {"notes": ["The remaining notes are on the crystal's structure and ground state.", "The crystal's relaxation began in space group R-3m with 19 atoms in the primitive cell, and didn't keep that symmetry.", "The magnetic order is undecided, since the lowest states are too close to rank with confidence.", "The gap depends on the order: in r²SCAN+U+rVV10 and on the same k-points, another state, with a net moment of 2.0 μB per formula unit, has a gap that is 0.12 eV narrower."]}, "run_times": {"this_property": ["HSE06 single point with band energies (38 atoms, 9 k-points, bands at 7 k-points, spin-polarised): 2.9 min on 32 vCPUs (AMD EPYC)."]}}